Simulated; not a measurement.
{"title": "Cl* + H* → HCl(g), at neighbouring atoms of two dimers in one row (Si–Cl and Si–H) on Si(001)-2×1, strained by −1.5% in its plane", "sort": "recombinative desorption", "process": "epitaxy on Si from the vapour, or its doping, pretreatment or contamination", "equation": "Cl* + H* → HCl(g)", "surface": "Si(001)-2×1, strained by −1.5% in its plane: rows of dimers, eight to a cell. It is clean but for the reacting site. The site is neighbouring atoms of two dimers in one row (Si and Si), of which the first bears Cl and the second H. In the equation, * marks a group on the surface.", "series": [{"series": "recombinative desorption, as the strain changes (reaction: Cl* + H* → HCl(g); crystal: Si; face: (001)-2×1; cover of the other sites: none; at neighbouring atoms of two dimers in one row (Si–Cl and Si–H))", "what_changes": "the strain", "here": "strained by −1.5% in its plane"}, {"series": "recombinative desorption, as the reaction changes (crystal: Si; face: (001)-2×1; cover of the other sites: none; site: neighbouring atoms of two dimers in one row; strain: strained by −1.5% in its plane)", "what_changes": "the reaction", "here": "Cl* + H* → HCl(g), at neighbouring atoms of two dimers in one row (Si–Cl and Si–H)"}, {"series": "recombinative desorption, as the site changes (reaction: Cl* + H* → HCl(g); crystal: Si; face: (001)-2×1; cover of the other sites: none; strain: strained by −1.5% in its plane)", "what_changes": "the site", "here": "at neighbouring atoms of two dimers in one row (Si–Cl and Si–H)"}, {"series": "recombinative desorption, as the crystal changes (reaction: Cl* + H* → HCl(g); face: (001)-2×1; cover of the other sites: none; site: neighbouring atoms of two dimers in one row; strain: strained by −1.5% in its plane)", "what_changes": "the crystal", "here": "Si, at neighbouring atoms of two dimers in one row (Si–Cl and Si–H)"}, {"series": "recombinative desorption, as the cover of the other sites changes (reaction: Cl* + H* → HCl(g); crystal: Si; face: (001)-2×1; strain: strained by −1.5% in its plane; at neighbouring atoms of two dimers in one row (Si–Cl and Si–H))", "what_changes": "the cover of the other sites", "here": "none"}], "method": {"slab": "The slab has 7 atomic layers, and was built, before its strain, at the bulk's r²SCAN+rVV10 lattice constants. Its lowest two layers are held, as is the underside's ending of H. The top's reconstruction and cover were chosen, and weren't tested against others. For this record DFT relaxed all but the 64 held atoms of the slab's 146 (Si₁₁₂H₃₃Cl), in a periodic cell of 15.14 by 15.14 Å at 90° (2.29 nm²) that is 22.5 Å high.", "dft": "Plane-wave PAW DFT in our DFT code, with a cutoff of 510 eV (around which the plane waves fade out), the single k-point (0.25, 0.25), Gaussian smearing of 0.02 eV and a dipole correction. Each gas is one molecule in a box, at the same cutoff. Structures were converged on r²SCAN+rVV10's own forces, to 0.03 eV/Å unless a doubt says otherwise, by our optimiser, in which a learned potential only chooses the next point. Each energy is then a single point with a search for lower electronic states, magnetic ones included. The values in HSE06-D3(BJ), rev-vdW-DF2 and RPBE are such single points on r²SCAN+rVV10's structures, and not those methods' own minima or saddles. RPBE has no dispersion term, so can put a state that dispersion binds, as it does a large adsorbed molecule, far too high.", "search": "Paths were searched with the potential PET-MAD (PET-MAD-S 1.6, learned from r²SCAN without spin), with D3(BJ) added. From 1 choice of reacting atoms it relaxed 240 poses with the bonds half made, tried to climb from 7 of them to saddles, and drove the bonds from 30 other starts, and found 28 paths, repeats included. One of the lowest paths was then tried in DFT. A path, or another reaction altogether, may exist.", "zero_point_terms": "They are harmonic, from the vibrations of 9 atoms at and around the reacting bonds, with all the others held. Each is for r²SCAN+rVV10's own states, and needn't suit a method whose value is between others."}, "known_errors": ["This sort of step missed our check against measurements. Against 6 measured barriers to the desorption of H₂ from Si, Ge and diamond, and of HCl and HBr from Ge, with zero-point terms added and the lowest of our mechanisms for each, r²SCAN+rVV10 was off by 0.33 eV on average (15% of their mean size), and too high in 4. On the same structures the error was 0.34 eV (15%) in HSE06-D3(BJ), 0.43 eV (19%) in rev-vdW-DF2, 0.49 eV (21%) in RPBE. Of 8 differences over 0.3 eV between those cases, r²SCAN+rVV10 had the right sign in 8, and was off by 0.63 eV (39%) on average. Most of the references rest on desorption peaks with an assumed prefactor, and are uncertain by about 15%. The largest misses, on diamond, are each for one mechanism. ", "In 94 random steps of this kind, a second search with two to four times the tries found a path more than 0.1 eV lower, or one with no barrier, in 6, where barriers averaged 1.0 eV. Six slower ones hadn't ended, and neither search can find a mechanism that wasn't among its routes.", "On our structures, mostly of non-metals, VASP's single points repeated 133 of r²SCAN+rVV10's barriers to 0.008 eV on average (1% of their mean size), and 159 reaction energies to 0.012 eV (1%). A finer k-mesh moved such values by under 0.01 eV on average (under 1%), and by 0.17 eV at most.", "Energies are electronic ones, extrapolated to no smearing, with no zero-point, thermal or entropy terms and no spin–orbit coupling. They hold for this slab and coverage, and the slab's size wasn't varied for this case."], "doubts": ["Some of these results are doubtful; see the notes after them."], "reacting_bonds": {"where_the_product's_search_began": "the two groups join and leave", "bonds_to_form": ["Cl146–H145"], "bonds_to_break": ["Si15–H145"], "bonds_free_to_break_or_stay": ["Si11–Cl146"]}, "outcome": "No path for this step was found, so the barrier is unknown. One search ended thus: “The path has a hump, at which no saddle was found.” The product is the lowest that a separate search with the potential found, relaxed by DFT.", "values": [{"quantity": "barrier", "definition": "No path was found.", "eV": null}, {"quantity": "reaction energy", "definition": "The energy of the products apart less that of the surface before the step. It's negative where the step releases energy. The surface after is the lowest of 3 relaxed forms.", "eV": {"r²SCAN+rVV10": 2.72, "HSE06-D3(BJ)": 2.6, "rev-vdW-DF2": 2.27, "RPBE": 1.94}, "agreement": "The slab's 3 methods with dispersion agree on the sign, and span 0.45 eV, or 17% of r²SCAN+rVV10's value. RPBE, without dispersion, has the same sign as r²SCAN+rVV10.", "zero_point_term_to_add_eV": {"r²SCAN+rVV10": -0.08}}], "notes": ["HSE06-D3(BJ)'s values are less sure, since the program warned of the surface before the step and the surface after the step (dispersion reference change)."], "states": {"about": "All of these are r²SCAN+rVV10's, unless a key names another method. An atom's number is its place in the cell, and a bonded neighbour is any atom within about 1.3 times the sum of the covalent radii, which at a saddle can be a mere contact. Energies count from the surface before the step, with any arriving gas far away. Stiff vibrations are the harmonic ones above 1300 cm⁻¹, of the atoms around the reacting bonds alone. Bader's charges are left out where their basins were doubtful, and on a slab with covalent bonds between like atoms, where their signs can mislead. Löwdin's are on another scale, and are too positive by the electrons that their orbitals miss, as their mean shows. Atoms' moments are Hirshfeld's. A slab's gap and edges are those of the whole thin slab at its k-points, surface states and underside included, so they aren't the material's own. Those points omit Γ, so they can overstate even the slab's gap, and serve only to compare states. Where a molecule has no bound empty level, its LUMO is a state of its box. The dipole is the whole cell's, and is positive where its positive end is on top.", "in_order": [{"state": "the surface before the step", "is": "a minimum", "energy_eV": 0.0, "lengths_Å": {"Cl146–H145": 3.85, "Si15–H145": 1.49, "Si11–Cl146": 2.08}, "stiff_vibrations_per_cm": [2174], "bonded_neighbours_Å": {"Si11": "Cl146 2.08, Si23 2.34, Si27 2.34, Si12 2.39", "Si15": "H145 1.49, Si27 2.34, Si31 2.34, Si16 2.39", "H145": "Si15 1.49", "Cl146": "Si11 2.08"}, "loewdin_charges_e": {"Si11": 0.39, "Si15": 0.17, "H145": -0.03, "Cl146": -0.24, "mean of all atoms": 0.04}, "moments_muB": {"cell": 0.0, "Si16": -0.56, "Si12": 0.56}, "gap_eV": {"r²SCAN+rVV10": 0.74, "HSE06-D3(BJ)": 1.11}, "band_edges_from_the_vacuum_eV": {"r²SCAN+rVV10": {"highest_filled": -5.38, "lowest_empty": -4.64}, "HSE06-D3(BJ)": {"highest_filled": -5.54, "lowest_empty": -4.43}}, "dipole_e_Å": -0.33}, {"state": "the surface after the step", "is": "a minimum", "bonded_neighbours_Å": {"Si11": "Si27 2.32, Si23 2.32, Si12 2.34", "Si15": "Si16 2.34, Si31 2.38, Si27 2.38"}, "loewdin_charges_e": {"Si11": 0.25, "Si15": -0.12, "mean of all atoms": 0.04}, "gap_eV": {"r²SCAN+rVV10": 0.74, "HSE06-D3(BJ)": 1.13}, "band_edges_from_the_vacuum_eV": {"r²SCAN+rVV10": {"highest_filled": -5.41, "lowest_empty": -4.67}, "HSE06-D3(BJ)": {"highest_filled": -5.58, "lowest_empty": -4.45}}, "dipole_e_Å": -0.3}, {"state": "the leaving gas", "is": "a molecule of HCl", "lengths_Å": {"Cl146–H145": 1.28}, "stiff_vibrations_per_cm": [2976], "bonded_neighbours_Å": {"H145": "Cl146 1.28", "Cl146": "H145 1.28"}, "loewdin_charges_e": {"H145": 0.28, "Cl146": -0.19, "mean of all atoms": 0.05}, "homo_lumo_gap_eV": {"r²SCAN+rVV10": 7.77, "HSE06-D3(BJ)": 8.29}}]}, "structures": {"about": "Positions in Å of the reacting groups and the atoms that hold them, with the vacuum along +z. The slab is periodic in its plane, so two bonded atoms may be printed a cell apart. The minima and saddles are r²SCAN+rVV10's.", "the surface before the step": "Si11 8.29 7.57 15.06; Si12 10.68 7.55 15.02; Si15 8.22 11.37 15.10; Si16 10.61 11.36 15.05; Si23 7.66 5.69 13.82; Si27 7.65 9.47 13.85; Si31 7.68 13.31 13.89; H145 7.69 11.36 16.49; Cl146 7.48 7.54 16.97", "the surface after the step": "Si11 8.56 7.57 14.63; Si12 10.78 7.57 15.39; Si15 8.15 11.36 15.39; Si16 10.37 11.36 14.63; Si23 7.67 5.57 13.89; Si27 7.67 9.58 13.89; Si31 7.67 13.14 13.89"}, "notes_on_the_results": {"doubts": ["A further relaxation, which began with an unpaired electron on each lone dangling bond, lowered the surface before the step by 0.16 eV in r²SCAN+rVV10, and the values use that form. The way to it wasn't calculated, and any other state with two such bonds may be too high by about as much."]}, "run_times": ["relaxations with the learned potential PET-MAD and D3(BJ) (146 atoms): 77 s on 8 vCPUs (Intel Xeon).", "r²SCAN+rVV10 relaxation in our DFT code, with the learned potential PET-MAD choosing the steps, 15 runs (144 to 148 atoms): 51 to 459 s each on 16 vCPUs (AMD EPYC, AMD EPYC 9755, Intel Xeon).", "r²SCAN+rVV10 single point in our DFT code, with a search for lower electronic states, 15 runs (144 to 146 atoms): 103 to 675 s each on 16 vCPUs (AMD EPYC, Intel Xeon).", "search for the step's paths with the learned potential PET-MAD and D3(BJ), 2 runs (146 atoms): 1,741 to 1,928 s each on 16 vCPUs (AMD EPYC).", "r²SCAN+rVV10 search for saddles and their ends in our DFT code, with the learned potential PET-MAD choosing the steps, 2 runs (146 atoms): 4,886 to 12,563 s each on 16 vCPUs (AMD EPYC).", "search for the lowest product with the learned potential PET-MAD and D3(BJ) (146 atoms): 297 s on 16 vCPUs (Intel Xeon).", "r²SCAN+rVV10 relaxation of a molecule in our DFT code, with the learned potential PET-MAD choosing the steps (2 atoms): 17 s on 8 vCPUs (AMD EPYC).", "r²SCAN+rVV10 single point of a molecule in our DFT code, with a search for lower electronic states (2 atoms): 17 s on 8 vCPUs (AMD EPYC).", "rev-vdW-DF2 single point of a molecule in our DFT code, with a search for lower electronic states (2 atoms): 10 s on 8 vCPUs (AMD EPYC).", "RPBE single point of a molecule in our DFT code, with a search for lower electronic states (2 atoms): 6 s on 8 vCPUs (AMD EPYC).", "HSE06-D3(BJ) single point of a molecule in our DFT code, with a search for lower electronic states (2 atoms): 10 s on 8 vCPUs (AMD EPYC).", "rev-vdW-DF2 single point in our DFT code, with a search for lower electronic states, 4 runs (144 to 146 atoms): 55 to 292 s each on 16 vCPUs (AMD EPYC, Intel Xeon).", "RPBE single point in our DFT code, with a search for lower electronic states, 4 runs (144 to 146 atoms): 63 to 299 s each on 16 vCPUs (AMD EPYC, Intel Xeon).", "HSE06-D3(BJ) single point in our DFT code, with a search for lower electronic states, 3 runs (144 to 146 atoms): 528 to 744 s each on 16 vCPUs (AMD EPYC, Intel Xeon).", "HSE06-D3(BJ) single point in our DFT code, with a search for lower electronic states (144 atoms): 17 s on one H200.", "r²SCAN+rVV10 force constants by finite differences in our DFT code, 4 runs (144 to 146 atoms): 672 to 3,582 s each on 16 vCPUs (AMD EPYC, AMD EPYC 9755, Intel Xeon).", "r²SCAN+rVV10 force constants by finite differences in our DFT code (2 atoms): 30 s on 8 vCPUs (AMD EPYC)."]}